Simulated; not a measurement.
{"formula": "Na4(BrO3)(ClO3)3", "space_group": "R3", "property": "spin–orbit splittings at the band edges", "method": {"name": "r²SCAN with spin–orbit coupling", "program": "dft", "known_error": "In our tests on 11 semiconductors with no atom heavier than tellurium, r²SCAN's split-off energies were typically 5% under the measured ones (in Carrier and Wei, arXiv:cond-mat/0403409), while its gaps are usually too narrow, and its spin splittings have had only one test against measurement (Sakano et al., arXiv:1205.3005)."}, "notes": ["The bands, and so the gap, were made self-consistent with spin–orbit coupling, with no atom moved.", "Coordinates of k are in the reciprocal axes of the conventional cell.", "The remaining notes are on the crystal's structure and ground state.", "The gap in r²SCAN is typically 20 to 30% too narrow, by our tests."], "values": {"r²SCAN_gap_without_the_coupling_eV": 5.57, "r²SCAN_gap_with_the_coupling_eV": 5.48, "valence_top_at": "near k = (0.46, 0.04, 0.42)", "conduction_bottom_at": "near k = (0.58, −0.25, 0.21)", "valence_spin_splitting_meV": 2, "valence_spin_splitting_coefficient_α_eV_Å": "under 0.05", "conduction_spin_splitting_meV": 73}, "structure": {"cell": {"a": 9.342, "c": 11.306}, "sites": [["Na", "3a", 0, 0, 0], ["Na", "9b", 0.0523, 0.4553, 0.092], ["Br", "3a", 0, 0, 0.6643], ["Cl", "9b", 0.1109, 0.721, 0.872], ["O", "9b", 0.0057, 0.8004, 0.8652], ["O", "9b", 0.1619, 0.7312, 0.9983], ["O", "9b", 0.1715, 0.4356, 0.8027], ["O", "9b", 0.1788, 0.0407, 0.6043]], "relaxed_in": "r²SCAN", "starting_structure": "a calculated one from the Materials Project"}, "ground_state": {"method": "r²SCAN", "program": "dft", "energy_above_hull_meV_per_atom": 125, "magnetic_order": "none"}, "notes_on_the_results": {"notes": ["Without the coupling, neither edge is a threefold level that lies clear of the other bands, so no split-off energy is given.", "Spins at the valence edge: the band's two branches lie 1.8 meV apart. The edge lies 0.057 Å⁻¹ from the zone-boundary point k = (0.5, 0, 0.5), where time reversal makes them meet, and under 1 meV higher than the band there. Near that point they have no splitting that is linear in k, or one with a coefficient under 0.05 eV Å. The fit gives about 0.024, which is too small to be resolved here.", "Spins at the conduction edge: the band's two branches lie 73 meV apart. The edge is a valley away from the k-points at which time reversal makes them meet, so it has no linear coefficient. Of such points the band comes nearest to the edge at the zone-boundary point k = (0.5, 0, 0.5), 23 meV higher, near which its branches part by 2αk, with α of 0.24 eV Å roughly along [0 1 0], 0.07 along [3 1 2], and next to nothing at right angles to both."]}, "run_times": {"this_property": ["r²SCAN+SOC single point with band energies (20 atoms, 32 k-points, with a search for the band edges over many further k-points): 51 s on 16 vCPUs (Intel Xeon)."]}}